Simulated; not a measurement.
{"formula": "BaPd12Si6", "space_group": "R-3m", "property": "plasma frequency and Fermi velocity", "method": {"name": "r²SCAN", "program": "The DFT code and BoltzTraP2 26.3.1", "known_error": "In our tests on 28 metals, its plasma frequencies missed the measured ones by 13% in the median and were mostly too high, most of all in the magnets Fe and FeSn, at 1.7 and 2.6 times the measured."}, "notes": ["BoltzTraP2 interpolated the bands from 595 irreducible k-points. The sums over the Fermi surface are at 300 K, without spin–orbit coupling. The plasma frequency is Drude's, unscreened. All electrons are taken to have one mean free path λ, which isn't calculated. Correlations that make electrons heavier are left out."], "values": {"plasma_frequency_eV": 3.11, "rms_fermi_velocity_1e5_m_per_s": 3.61, "resistivity_times_mean_free_path_1e-16_ohm_m2": 19.8, "lowest_plasma_frequency_eV": 2.95, "highest_plasma_frequency_eV": 3.4, "resistivity_times_mean_free_path_along_best_axis_1e-16_ohm_m2": 17.4, "resistivity_times_mean_free_path_along_worst_axis_1e-16_ohm_m2": 21.3}, "structure": {"cell": {"a": 11.266, "c": 8.511}, "sites": [["Ba", "3a", 0, 0, 0], ["Pd", "18g", 0.3719, 0, 0.5], ["Pd", "18h", 0.0916, 0.9084, 0.3601], ["Si", "18h", 0.1437, 0.8563, 0.6147]], "relaxed_in": "r²SCAN", "starting_structure": "a calculated one from the Alexandria database"}, "ground_state": {"method": "r²SCAN", "program": "dft", "energy_above_hull_meV_per_atom": 10, "magnetic_order": "none"}, "notes_on_the_results": {"notes": ["The plasma frequency is 2.95 eV in the ab plane and 3.40 along c, with a root mean square of 3.11. On their own k-mesh, these sums have 0.47 states per eV and atom at the Fermi level.", "The resistivity times λ is 21.3 × 10⁻¹⁶ Ω m² in the ab plane and 17.4 along c, with a harmonic mean of 19.8."]}, "run_times": {"this_property": ["r²SCAN single point with band energies, 7 runs (19 atoms, 175 k-points): from 15 s (bands at 94 k-points) to 90 s (bands at 595 k-points) on 16 vCPUs, summing to 6.1 min.", "BoltzTraP2, band interpolation and Boltzmann transport, 4 runs (19 atoms, 7 bands): from 2 s (34 irreducible k-points) to 4 s (595 irreducible k-points) on 4 vCPUs (Intel Xeon), summing to 11 s.", "Together these used 99 vCPU-minutes."]}}